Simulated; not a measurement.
{"formula": "K3SnGe2Br9", "space_group": "P-3m1", "property": "electric field gradients and quadrupole couplings", "method": {"name": "r²SCAN+rVV10", "program": "dft", "known_error": "In our tests on 74 crystals, 83 quadrupole couplings of various elements lay typically 10% from the measured ones, and within 25% four times in five, though small ones can be far off."}, "notes": ["The gradients are for atoms at rest. Vzz is the tensor's principal value of largest size. A coupling is the size of eQVzz/h, for the isotope's tabulated quadrupole moment Q (Stone, IAEA, INDC(NDS)-0833, 2021). A site's number counts its element's sites in the structure's order.", "Spin–orbit coupling is left out, which can move the gradients at and beside Sn. In our tests it moved some heavy elements' by next to nothing, and Bi's in Bi₂Se₃ by over half.", "The remaining notes are on the crystal's structure and ground state.", "The ground state's two gaps alone don't show whether spin–orbit coupling has inverted the bands.", "With spin–orbit coupling a gap in r²SCAN+rVV10 is usually too narrow, unless the bands are inverted, so it needn't be nearer the real one than the gap without."], "caution": "The crystal's structure or ground state is in some doubt; see the notes after the results.", "structure": {"cell": {"a": 7.777, "c": 9.783}, "sites": [["K", "1a", 0, 0, 0], ["K", "2d", "1/3", "2/3", 0.2798], ["Sn", "1b", 0, 0, 0.5], ["Ge", "2d", "1/3", "2/3", 0.8344], ["Br", "3e", 0.5, 0, 0], ["Br", "6i", 0.1685, 0.8315, 0.679]], "relaxed_in": "r²SCAN+rVV10", "starting_structure": "a calculated one from the Alexandria database"}, "values": {"sites": {"K1": {"Vzz_1e21_V_per_m2": -0.042, "asymmetry": 0.0, "isotope": "39K", "quadrupole_coupling_size_MHz": 0.061, "highest_NQR_line_MHz": 0.03}, "K2": {"Vzz_1e21_V_per_m2": -0.026, "asymmetry": 0.0, "isotope": "39K", "quadrupole_coupling_size_MHz": 0.039, "highest_NQR_line_MHz": 0.019}, "Sn": {"Vzz_1e21_V_per_m2": -1.3, "asymmetry": 0.0}, "Ge": {"Vzz_1e21_V_per_m2": -0.044, "asymmetry": 0.0, "isotope": "73Ge", "quadrupole_coupling_size_MHz": 0.207, "highest_NQR_line_MHz": 0.035}, "Br1": {"Vzz_1e21_V_per_m2": 24.9, "asymmetry": 0.08, "Vzz_axis": "towards a neighbouring Ge", "isotope": "79Br", "quadrupole_coupling_size_MHz": 186, "highest_NQR_line_MHz": 92.8}, "Br2": {"Vzz_1e21_V_per_m2": 27.6, "asymmetry": 0.07, "Vzz_axis": "along its bonds to Ge and Sn", "isotope": "79Br", "quadrupole_coupling_size_MHz": 206, "highest_NQR_line_MHz": 103}}}, "ground_state": {"method": "r²SCAN+rVV10", "program": "dft", "energy_above_hull_meV_per_atom": 71, "magnetic_order": "none"}, "notes_on_the_results": {"notes": ["By Löwdin's projections, Br1's p orbital along the axis of Vzz holds 1.61 electrons, and the two across it 1.93 each on average; Br2's p orbital along the axis of Vzz holds 1.59 electrons, and the two across it 1.93 each on average. These counts move charge from anions to cations, so they compare only between sites with like neighbours, and to about 0.03 electron. In our tests such counts followed large changes of a gradient, but not always those of about 10%.", "The remaining notes are on the crystal's structure and ground state.", "In r²SCAN+rVV10, a gap as narrow as this crystal's is often half the real one, or less."]}, "run_times": {"this_property": ["r²SCAN+rVV10 single point with electric field gradients (15 atoms, 100 k-points): 30 s on 4 vCPUs (Intel Xeon).", "r²SCAN+rVV10 single point (15 atoms, 100 k-points): 39 s on 4 vCPUs (Intel Xeon).", "Together these used 4.6 vCPU-minutes."]}}